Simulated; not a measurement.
{"formula": "Sc3HfCo4", "space_group": "Pmmm", "property": "magnetic moments under pressure", "method": {"name": "r²SCAN, from cells of slightly less and more volume with the shape and atoms relaxed, at 0 K", "program": "dft", "known_error": "In our tests of r²SCAN on three strongly magnetic metals, the net moment's fall with pressure was within 12% of the measured one in two of them, but three times too small in YFe₂, and in 29 crystals whose d ln m/d ln V was 1 or more, another meta-GGA found no magnetic order in half, and typically differed by a factor of two in the rest."}, "notes": ["The values leave out spin–orbit coupling.", "The remaining notes are on the crystal's structure and ground state.", "r²SCAN can give a metal moments that are too large, or that the real one lacks, and can choose the wrong order."], "values": {"log_moment_slope_with_log_volume": 1.93, "hydrostatic_bulk_modulus_GPa": 116}, "structure": {"cell": {"a": 3.14, "b": 4.447, "c": 8.902}, "sites": [["Sc", "1a", 0, 0, 0], ["Sc", "2r", 0, 0.5, 0.2474], ["Hf", "1c", 0, 0, 0.5], ["Co", "1f", 0.5, 0.5, 0], ["Co", "1h", 0.5, 0.5, 0.5], ["Co", "2s", 0.5, 0, 0.2563]], "relaxed_in": "r²SCAN", "starting_structure": "a calculated one from the Alexandria database"}, "ground_state": {"method": "r²SCAN", "program": "dft", "energy_above_hull_meV_per_atom": 0, "magnetic_order": "ferromagnetic"}, "notes_on_the_results": {"notes": ["With 2% less and more volume (steps of 0.02 in ln V), and the shape and atoms relaxed, in the same magnetic order, the pressure changes by +2.41 and −2.21 GPa, which is a bulk modulus of 116 GPa. Each 1% of volume changes a by 0.33%, b by 0.33% and c by 0.34%.", "The integral of the spin density's size, which is 1.00 μB per atom, changes by −3.85% when squeezed and by +3.85% when stretched, so d ln m/d ln V is 1.93. The net moment changes by +0.022 and −0.024 μB per formula unit."]}, "run_times": {"this_property": ["r²SCAN relaxation in a fixed cell, 6 runs (8 atoms, 704 k-points, spin-polarised): from 24 s (1 step) to 33 s (3 steps) on 16 vCPUs (AMD EPYC), summing to 2.9 min."]}}